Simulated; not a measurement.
{"formula": "Ti3Nb4Mo2", "space_group": "C2/m", "property": "relaxed structure and formation energy", "method": {"name": "r²SCAN", "program": "dft", "known_error": "On alloys and other crystals with few anions or none in our tests, it missed measured formation enthalpies by 0.05 eV per atom and volumes by 1.5% on average. Its competing phases and elements may have used any of our builds. Put on one zero, their energies agreed within 0.13 meV per atom in nine of ten, but about one magnetic run in fifty ended in another state."}, "notes": ["A learned potential took the relaxation's first steps, and DFT finished it. No distortion of lower symmetry was looked for, except any that an order of spins or orbitals brings, so the crystal may be unstable against one.", "The hull is built from a list of measured and predicted phases of these elements, in the same method. Most of those were relaxed by a learned potential and then loosely by DFT, which in a few left the potential's cell as it was.", "In our tests the cohesive energies of 22 transition metals missed by 0.4 eV per atom on average, and a compound carries its elements' errors in proportion.", "The states at the Fermi level are averaged over about 0.1 eV.", "A label such as Ti1 counts that element's sites, in the structure's order.", "The formation energy is relative to ω-Ti (lower in r²SCAN than its usual form), bcc Nb and bcc Mo.", "Our list of phases has no other structure of this formula, so none was compared."], "structure": {"cell": {"a": 13.754, "b": 3.225, "c": 7.156, "beta": 104.9}, "sites": [["Ti", "2a", 0, 0, 0], ["Ti", "4i", 0.1208, 0, 0.706], ["Nb", "4i", 0.2142, 0, 0.328], ["Nb", "4i", 0.4507, 0, 0.6534], ["Mo", "4i", 0.3309, 0, 0.9872]], "relaxed_in": "r²SCAN", "before_relaxation": {"source": "a calculated one from the Alexandria database", "space_group": "C2/m", "cell": {"a": 13.736, "b": 3.243, "c": 7.193, "beta": 105.25}, "sites": [["Ti", "2a", 0, 0, 0], ["Ti", "4i", 0.1194, 0, 0.7022], ["Nb", "4i", 0.215, 0, 0.3282], ["Nb", "4i", 0.4503, 0, 0.6551], ["Mo", "4i", 0.3313, 0, 0.9898]]}}, "values": {"formation_energy_eV_per_atom": -0.008, "energy_above_hull_meV_per_atom": 58, "cohesive_energy_eV_per_atom": 5.68, "band_gap_eV": 0.0, "states_at_fermi_level_per_eV_per_atom": 1.08, "unenhanced_sommerfeld_coefficient_mJ_per_K2_per_mol_of_atoms": 2.55, "density_g_per_cm3": 7.66, "volume_Å3_per_atom": 17.04, "magnetic_order": "none", "dimensions_of_bonding": 3, "is_polar": false, "nearest_neighbours_Å": {"Ti–Mo": 2.67, "Nb–Mo": 2.71, "Ti–Nb": 2.79}, "neighbours": {"Ti1": "4 Mo at 2.81 Å, 6 Nb (4 at 2.89 and 2 at 3.26 Å) and 4 Ti (2 at 3.00 and 2 at 3.23 Å)", "Ti2": "3 Mo (2 at 2.67 and 1 at 3.07 Å), 7 Nb at 2.79 to 3.28 Å and 3 Ti (1 at 3.00 and 2 at 3.23 Å)", "Nb1": "3 Mo (2 at 2.71 and 1 at 3.25 Å), 7 Nb at 2.81 to 3.48 Å and 4 Ti (2 at 2.85, 1 at 3.26 and 1 at 3.28 Å)", "Nb2": "6 Ti (2 at 2.79, 2 at 2.89 and 2 at 2.98 Å), 6 Nb (3 at 2.81 to 2.86 and 3 at 3.23 to 3.48 Å) and 2 Mo at 3.23 and 3.42 Å", "Mo": "5 Ti (2 at 2.67, 2 at 2.81 and 1 at 3.07 Å), 5 Nb (2 at 2.71 and 3 at 3.23 to 3.42 Å) and 4 Mo (2 at 2.79 and 2 at 3.23 Å)"}, "lowest_mixture_of_other_formulas": [{"formula": "Nb2Mo", "space_group": "I4/mmm", "share_of_atoms": 0.667, "formation_energy_eV_per_atom": -0.1, "structure_is_from": "Alexandria"}, {"formula": "Ti", "share_of_atoms": 0.333}], "energy_above_that_mixture_meV_per_atom": 58}, "notes_on_the_results": {"notes": ["No lower state came from starting with parallel or opposed spins."]}, "run_times": {"relaxation_and_ground_state": ["The learned potential PET-MAD, first guess at the structure, which DFT may not use (9 atoms): 11 s on 4 vCPUs (AMD EPYC).", "r²SCAN single point, 4 runs (9 atoms): from 12 s (240 k-points, light settings) to 17 s (80 k-points, spin-polarised) on 4 vCPUs (AMD EPYC), summing to 59 s.", "r²SCAN single point, 19 runs: from 8 s (9 atoms, 240 k-points, spin-polarised, light settings) to 28 s (18 atoms, 120 k-points, spin-polarised, light settings) on 16 vCPUs, summing to 4.0 min.", "r²SCAN relaxation (9 atoms, 288 k-points, 8 steps): 17 s on 16 vCPUs (AMD EPYC).", "r²SCAN single point with band energies (9 atoms, 288 k-points, bands at 414 k-points): 14 s on 16 vCPUs (AMD EPYC).", "Together these used 77 vCPU-minutes."]}}